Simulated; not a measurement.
{"formula": "Y2O2S", "space_group": "Immm", "property": "orbital make-up of the electronic states", "method": {"name": "r²SCAN, with Löwdin's projections of the states", "program": "our DFT code", "known_error": "In our tests on 61 crystals, our DFT code and VASP agreed within 0.05 eV on a centre and 1 point on a share nine times in ten, but another choice of orbitals often changes a share by 10 to 60% of itself, and typically moves a centre by 0.1 eV, or by 0.3 for an early metal's d and 0.7 for a metal's p."}, "notes": ["Our DFT code projects the states on free atoms' orbitals, made orthogonal by Löwdin's method, and our own script averages over energy, so counts and shares are approximate.", "A shell's centre is the mean energy of the middle 80% of its filled states, over all its element's atoms, and its marks are the means around their 10% and 90% points. Its count includes its share of the bonds, so a formally empty shell has one too.", "What a shell has below the lowest energy that is counted, as in the 2s bands of N, O and F, is left out, so its count can be short.", "Energies are from the valence-band top, and states are counted down to −12 eV. A shell may have gaps between its marks, so its centre is a mean and needn't be a level. Weight in a distant band can pull a mark far out, and the centre too.", "The shares of the highest filled and the lowest empty state are means over any states that are degenerate with them. Those within 0.3 eV can differ, since a flatter band nearby can outweigh that state.", "The rest of the states lies in shells that aren't named, such as most elements' outer s, or in no orbital, as between the atoms. Most metals' empty p shells aren't projected on, so their neighbours' counts and shares take in part of that weight.", "The d shell of Y is wide enough to take in part of the neighbours' states, so its weight in the filled states can be too high.", "The remaining notes are on the crystal's structure and ground state.", "The gap in r²SCAN is typically 20 to 30% too narrow, by our tests."], "values": {"filled_shells": {"Y 4d": {"electrons_per_atom": 1.3, "centre_eV": -2.93, "lower_mark_eV": -6.1, "upper_mark_eV": -1.3}, "O 2p": {"electrons_per_atom": 4.9, "centre_eV": -2.84, "lower_mark_eV": -3.8, "upper_mark_eV": -1.6}, "S 3p": {"electrons_per_atom": 4.9, "centre_eV": -1.3, "lower_mark_eV": -2.6, "upper_mark_eV": -0.4}}, "shares_within_0.3_eV_of_the_valence_band_top_percent": {"S 3p": 88, "Y 4d": 7, "O 2p": 4, "the rest": 1}, "shares_within_0.3_eV_of_the_conduction_band_bottom_percent": {"Y 4d": 75, "O 2p": 6, "S 3p": 1, "the rest": 18}, "shares_of_the_highest_filled_state_percent": {"S 3p": 89, "Y 4d": 7, "O 2p": 4, "the rest": 1}, "shares_of_the_lowest_empty_state_percent": {"Y 4d": 64, "O 2p": 8, "the rest": 28}}, "structure": {"cell": {"a": 3.758, "b": 4.185, "c": 12.306}, "sites": [["Y", "4i", 0, 0, 0.165], ["O", "4j", 0.5, 0, 0.2703], ["S", "2b", 0, 0.5, 0.5]], "relaxed_in": "r²SCAN", "starting_structure": "a calculated one from the Alexandria database"}, "ground_state": {"method": "r²SCAN", "program": "our DFT code", "energy_above_hull_meV_per_atom": 79, "magnetic_order": "none"}, "repeats": [{"of": "the analysis of the shells", "report": ["Our own script projected VASP's r²SCAN states of our DFT code's structure on free atoms' orbitals, made orthogonal by Löwdin's method, so counts and shares are approximate.", "Filled states per atom, of the shells that this analysis covers, with their centre, and in brackets their mean energies around the 10% and the 90% mark: Y 4d, 1.3 electrons at −2.92 eV (−6.17 to −1.25); O 2p, 4.9 electrons at −2.83 eV (−3.77 to −1.58); S 3p, 4.8 electrons at −1.29 eV (−2.57 to −0.40).", "Energies are from the valence-band top, and states are counted down to −12 eV. A shell may have gaps between its marks, and a little weight in a distant band can pull either one far out. The d shell of Y is wide enough to take in part of its neighbours' states, so its count can be too high."]}, {"of": "the analysis of the band edges", "report": ["Our own script projected VASP's r²SCAN states of our DFT code's structure on free atoms' orbitals, made orthogonal by Löwdin's method, so counts and shares are approximate.", "States within 0.3 eV of the valence-band top: 88% S 3p, 7% Y 4d and 4% O 2p. The highest filled state itself is 89% S 3p, 7% Y 4d and 3% O 2p. The d shell of Y is wide enough to take in part of its neighbours' states, so its share can be too high.", "States within 0.3 eV of the conduction-band bottom: 75% Y 4d, 5% O 2p, 1% S 3p and 18% in other orbitals. The lowest empty state itself is 64% Y 4d, 7% O 2p and 28% in other orbitals.", "The analysis covers only Y 4d, O 2p and S 3p, so any other shell, such as the s of Y, counts among the other orbitals, however large its part."]}], "notes_on_the_results": {"notes": ["The remaining notes are on the crystal's structure and ground state.", "The crystal lies 79 meV per atom above another structure of this formula, one from the Materials Project in space group P-3m1."]}, "run_times": {"this_property": ["Our DFT code, r²SCAN single point with density of states (5 atoms, 7×7×7 k-mesh, 16×16×16 k-mesh for the density of states): 6 s on 16 vCPUs (AMD EPYC)."]}}